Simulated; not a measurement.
{"formula": "Mg2GaSn", "space_group": "P4/mmm", "property": "optical response and colour of a metal", "method": {"name": "r²SCAN", "program": "dft", "known_error": "In our tests on 21 metals, its reflectance near 633 nm missed the measured one by 4 percentage points in the median, but by 19 to 28 in copper, TiN and AuAl₂, and in an earlier test by 38 in VN."}, "notes": ["The spectrum is that of independent particles, without local fields or spin–orbit coupling. The free electrons' damping isn't calculated, but taken as 0.1 eV. The transitions between bands are smeared by 0.1 eV, and their lifetimes, which would smooth peaks and dips, are left out.", "A reflectance is a flat surface's at normal incidence, and the colour is that of its mirror reflection in daylight. They and ε are means over polarisations. The film is free-standing and has that mean ε, and the sunlight is AM1.5G. The sphere is far smaller than the wavelength, and a value for a range is a mean over photon energy. The dip is the lowest clear local minimum from 390 to 750 nm, and its place is only rough.", "The lowest plasmon is taken as the first energy at which ε₁ rises through zero with an ε₂ under 2, or under 5 if that zero is sharp. The strongest peak of energy loss can lie far higher. Over 8 eV ε₁ often grazes zero, so the plasmon can be many eV wide, and another zero could have counted. Its energy hasn't been tested against measurement.", "The remaining notes are on the crystal's structure and ground state.", "r²SCAN puts grey tin, the reference for Sn, about 0.1 eV per atom too far below white tin, the metal (against the real difference in Mehl et al., arXiv:2010.07168). So a metal's formation energy can be about 0.1 eV too high for each Sn atom, as our fit to measured intermetallics also finds, with a wide scatter. That changes its energy above the hull only where elemental Sn is a competing phase."], "values": {"unscreened_plasma_energy_of_free_electrons_eV": 8.81, "least_unscreened_plasma_energy_over_polarisations_eV": 8.59, "polarisation_of_plasmon_and_onset": "none, as they are those of the mean ε", "lowest_plasmon_eV": 13.1, "interband_onset_eV": null, "reflectance_percent": {"450 nm": 75, "550 nm": 75, "633 nm": 67, "650 nm": 67}, "permittivity_at_633_nm": {"ε1": -1.9, "ε2": 13}, "dip_in_reflectance": {"wavelength_nm": 720, "reflectance_percent": 62}, "interband_ε2": {"0.5 eV": 130, "0.75 eV": 50, "1 eV": 33, "1.25 eV": 15, "1.5 eV": 9.5, "2 eV": 16, "3 eV": 15, "5 eV": 2.2}, "plasmonic_quality_−ε1/ε2_at_633_nm": 0.15, "colour_CIELAB": {"L*": 89, "a*": -5, "b*": -1, "C*": 5}, "sunlight_absorbed_by_an_opaque_piece_percent": 19, "daylight_through_a_10_nm_film_percent": 14, "width_of_hyperbolic_range_eV": 0.26, "absorption_of_a_small_sphere_in_water_um2_per_um3": {"400 to 700 nm": 8.3, "700 to 1350 nm": 3.9}, "mean_interband_ε2_from_800_to_2500_nm": 39}, "structure": {"cell": {"a": 4.486, "c": 4.18}, "sites": [["Mg", "2e", 0, 0.5, 0.5], ["Ga", "1a", 0, 0, 0], ["Sn", "1c", 0.5, 0.5, 0]], "relaxed_in": "r²SCAN", "starting_structure": "a calculated one from the Alexandria database"}, "ground_state": {"method": "r²SCAN", "program": "dft", "energy_above_hull_meV_per_atom": 105, "magnetic_order": "none"}, "notes_on_the_results": {"notes": ["The free electrons' plasma energy is 8.81 eV (8.9 across c and 8.6 along c). The mean ε₁ first rises through zero at 1.98 eV, but with an ε₂ of 15 that is too damped to count as a plasmon. The lowest zero that is sharp, or has little loss, is the plasmon at 13.10 eV. By axis, the lowest plasmons are: none under 8 eV across c and 1.69 eV along c.", "Up to 8 eV, the mean ε₂ of the transitions between bands has local peaks of 136 at 0.5 eV and 35 at 2.2 eV. It is already over 1 at 0.3 eV, the lowest energy that is looked at, so no onset is given. A clear window, in which it stays under 1 just above the plasmon, is looked for only where the plasmon lies under 5 eV.", "At 633 nm, by axis, ε is −18 + 15i across c and 31 + 8.4i along c. Depending on the polarisation, it reflects 76% across c and 49% along c, a contrast of 27 points.", "Between 0.5 and 5 eV, a small sphere of it in water absorbs with its most prominent peak at 1.64 eV, where its cross-section for each volume is 30 μm² per μm³ and ε is −3.4 + 2.0i for the polarisation that absorbs most. By 5 eV that cross-section has risen further, to 63. The sphere's plasmon needs ε₁ near −3.5 and a small ε₂.", "From 1.73 eV to 1.99 eV the crystal is hyperbolic: ε₁ is negative for one polarisation and positive for another, and in both larger in size than ε₂. The loss matters least at 1.76 eV, where ε is −29 + 13i across c and 4.6 + 1.8i along c. Its lower end is set by the positive ε₁, and just beyond it ε is 1.7 + 1.8i along c. Its upper end is set by the negative ε₁, and just beyond it ε is −17 + 17i across c."]}, "run_times": {"this_property": ["r²SCAN single point with independent-particle optics (4 atoms, 686 k-points, 51 bands, k·p interpolation between the k-points): 73 s on 4 vCPUs (Intel Xeon)."]}}